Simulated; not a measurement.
{"formula": "NbRu", "space_group": "P4/mmm", "property": "relaxed structure and formation energy", "method": {"name": "r²SCAN", "program": "dft", "known_error": "On alloys and other crystals with few anions or none in our tests, it missed measured formation enthalpies by 0.05 eV per atom and volumes by 1.5% on average."}, "notes": ["The hull is built from a list of measured and predicted phases of these elements, in the same method. Most of those were relaxed by a learned potential and then loosely by DFT, which in a few left the potential's cell as it was.", "In our tests the cohesive energies of 22 transition metals missed by 0.4 eV per atom on average, and a compound carries its elements' errors in proportion.", "The states at the Fermi level are averaged over about 0.1 eV.", "The formation energy is relative to bcc Nb and hcp Ru.", "A real form can lie above another if it is made at high pressure or temperature. DFT can also misrank two forms, as r²SCAN puts rutile above anatase, and hcp Co above bcc."], "structure": {"cell": {"a": 3.051, "c": 3.39}, "sites": [["Nb", "1a", 0, 0, 0], ["Ru", "1d", 0.5, 0.5, 0.5]], "relaxed_in": "r²SCAN", "before_relaxation": {"source": "a calculated one from the Materials Project", "space_group": "P4/mmm", "cell": {"a": 3.053, "c": 3.425}, "sites": [["Nb", "1a", 0, 0, 0], ["Ru", "1d", 0.5, 0.5, 0.5]]}}, "values": {"formation_energy_eV_per_atom": -0.229, "energy_above_hull_meV_per_atom": 80, "cohesive_energy_eV_per_atom": 6.59, "band_gap_eV": 0.0, "states_at_fermi_level_per_eV_per_atom": 1.12, "unenhanced_sommerfeld_coefficient_mJ_per_K2_per_mol_of_atoms": 2.63, "density_g_per_cm3": 10.21, "volume_Å3_per_atom": 15.77, "magnetic_order": "none", "dimensions_of_bonding": 3, "is_polar": false, "nearest_neighbours_Å": {"Nb–Ru": 2.74}, "neighbours": {"Nb": "8 Ru at 2.74 Å and 6 Nb (4 at 3.05 and 2 at 3.39 Å)", "Ru": "8 Nb at 2.74 Å and 4 Ru at 3.05 Å"}, "lowest_mixture_of_other_formulas": [{"formula": "Nb3Ru5", "space_group": "Cmmm", "share_of_atoms": 0.571, "formation_energy_eV_per_atom": -0.259, "structure_is_from": "OQMD"}, {"formula": "Nb2Ru", "space_group": "P-3m1", "share_of_atoms": 0.429, "formation_energy_eV_per_atom": -0.275, "structure_is_from": "OQMD"}], "energy_above_that_mixture_meV_per_atom": 37}, "measured": ["Measured: volume 15.88 Å³/atom (diffraction).", "Measured: volume 15.21 Å³/atom (diffraction)."], "notes_on_the_results": {"notes": ["DFT reaches this structure both by itself and after a learned potential has taken the relaxation's first steps. No distortion of lower symmetry was looked for, except any that an order of spins or orbitals brings, so the crystal may be unstable against one.", "The crystal lies 80 meV per atom above another structure of this formula, one built by analogy with a form of Nb₅VRu₆, in space group Immm. That structure has a formation energy of −0.309 eV per atom and 15.8 Å³ per atom, and is listed with 12 atoms in its primitive cell. On its own mesh of k-points, that structure's gap is zero in r²SCAN.", "The relaxed crystal is itself among the listed phases, one from the Materials Project, and the Materials Project or the COD lists a sample in its space group.", "No lower state came from starting with parallel or opposed spins."]}, "run_times": {"relaxation_and_ground_state": ["r²SCAN single point, 16 runs: from 3 s (2 atoms, 1,600 k-points, light settings) to 39 s (4 atoms, 1,000 k-points, spin-polarised, light settings) on 4 vCPUs (AMD EPYC), summing to 4.3 min.", "r²SCAN relaxation, 4 runs (2 atoms): from 30 s (1,008 k-points, spin-polarised, 5 steps) to 36 s (2,816 k-points, 10 steps) on 4 vCPUs (AMD EPYC), summing to 2.3 min.", "r²SCAN single point with band energies (2 atoms, 1,296 k-points, bands at 558 k-points): 8 s on 4 vCPUs (AMD EPYC).", "Together these used 27 vCPU-minutes."]}}